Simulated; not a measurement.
{"formula": "BiAsSe3", "space_group": "R3m", "property": "refractive index and optical absorption", "method": {"name": "r²SCAN with spin–orbit coupling, by independent particles, with the shift that would give HSE06's gap without the coupling, and without excitons, local fields or phonons", "program": "dft", "known_error": "In our tests it missed 15 measured gaps of compounds of Tl, Pb or Bi by 0.4 eV on average, mostly too low, and eight refractive indices were 4% too high."}, "notes": ["Each transition is smeared by 0.1 eV, which limits how well an onset is placed.", "The remaining notes are on the crystal's structure and ground state.", "The ground state's two gaps alone don't show whether spin–orbit coupling has inverted the bands.", "Without spin–orbit coupling, the gap in r²SCAN+rVV10 of a compound of Pb, Bi or Po can be far wider than the real one, as it is in PbTe and Bi₂Te₃.", "With spin–orbit coupling a gap in r²SCAN+rVV10 is usually too narrow, unless the bands are inverted, so it needn't be nearer the real one than the gap without."], "caution": "Some of these results are doubtful; see the notes after them.", "structure": {"cell": {"a": 3.953, "c": 28.775}, "sites": [["Bi", "3a", 0, 0, 0], ["As", "3a", 0, 0, 0.2044], ["Se", "3a", 0, 0, 0.3911], ["Se", "3a", 0, 0, 0.5966], ["Se", "3a", 0, 0, 0.8237]], "relaxed_in": "r²SCAN+rVV10", "starting_structure": "a calculated one, made by putting other elements into a structure from the Materials Project or the Crystallography Open Database and relaxing it with the learned potential PET-OMat"}, "values": {"refractive_index_at_long_wavelengths": 5.02, "electronic_permittivity": 25.2, "refractive_index_at_589_nm": 5.9, "refractive_index_at_589_nm_by_polarisation": {"across c": 5.8, "along c": 6.23}, "birefringence_at_long_wavelengths": 0.463, "birefringence_at_589_nm": 0.431, "abbe_number": null, "onset_of_direct_absorption_at_1_per_μm_eV": 0.59, "onset_above_band_gap_eV": 0.1, "onset_of_direct_absorption_at_10_per_μm_eV": 1.32, "direct_absorption_at_589_nm_per_μm": 65, "efficiency_of_an_ideal_solar_cell_0.5_μm_thick_by_direct_absorption_percent": 13.6}, "ground_state": {"method": "r²SCAN+rVV10", "program": "dft", "energy_above_hull_meV_per_atom": 53, "magnetic_order": "none"}, "notes_on_the_results": {"notes": ["Every transition is moved up by 0.18 eV, which without the coupling would make the least direct gap 0.77 eV, as in HSE06. The coupling narrows r²SCAN's least direct gap by 0.27 eV, to 0.33 eV, which the shift makes 0.50 eV. It narrows r²SCAN's band gap by 0.28 eV, and the same change turns the 0.77 eV in HSE06 into 0.49 eV.", "Some polarisation reaches 1 per μm at 0.58 eV, and at 0.79 eV all of them do, a spread of 0.21 eV. By axis, it is first reached at 0.58 eV across c and 0.79 eV along c.", "Up to 8 eV, the mean ε₂, smoothed, has a peak of 40 at 2.4 eV.", "Light of 589 nm lies above the direct gap, so the index there is the real part of a complex one, which we haven't tested and which can change fast with the wavelength. The mean index doesn't rise from 656 nm to 486, where it is 6.32 and 4.86, so it has no Abbe number.", "Sunlight (AM1.5G) offers 66.8 mA/cm² above the band gap of 0.49 eV, of which a film 500 nm thick on a mirror, with no reflection at its front, absorbs 62.6. With only the radiative loss of a perfect absorber with that gap, a film's efficiency would be 13.6%.", "Without the coupling, by the same functional and shift, absorption would reach 1 per μm at 0.90 eV, which is 0.13 eV above its band gap of 0.77 eV; at 589 nm the absorption would be 39 per μm and the index 6.28; a film's efficiency would be 23.1%.", "Local fields would lower the index and the absorption most for light polarised perpendicular to its layers. In our tests on four layered semiconductors, that index less the one within the layers was 0.2 to 0.6 too high, so a large birefringence may be half the real one, and a small one many times too small or of the wrong sign. The coupling could be strong enough here to have inverted the bands, which this crystal's symmetry wouldn't show. If it has, this isn't an ordinary insulator's spectrum."]}, "run_times": {"this_property": ["r²SCAN single point, 2 runs (5 atoms): 4 s (100 k-points) and 7 s (392 k-points) on 4 vCPUs (AMD EPYC).", "r²SCAN single point with band energies, 2 runs (5 atoms, 242 k-points): 10 s (bands at 15 k-points) and 17 s (bands at 104 k-points) on 4 vCPUs (AMD EPYC).", "HSE06 single point with band energies (5 atoms, 121 k-points, bands at 4 k-points): 49 s on 16 vCPUs (AMD EPYC).", "r²SCAN+SOC single point with band energies (5 atoms, 121 k-points, with a search for the band edges): 40 s on 16 vCPUs (AMD EPYC).", "r²SCAN+SOC ground state and band symmetries (5 atoms, 8×8×8 k-mesh): 25 s on 16 vCPUs (AMD EPYC).", "r²SCAN+SOC single point with independent-particle optics (5 atoms, 169 k-points, 4,563-point k-mesh for the optics, 50 empty bands): 4.7 min on 16 vCPUs (AMD EPYC).", "r²SCAN single point with independent-particle optics (5 atoms, 169 k-points, 4,563-point k-mesh for the optics, 25 empty bands): 44 s on 16 vCPUs (AMD EPYC).", "r²SCAN single point with independent-particle optics (5 atoms, 338 k-points, 25 empty bands): 12 min on 4 vCPUs (AMD EPYC).", "Together these used 2.8 vCPU-hours."]}}